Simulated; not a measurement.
{"formula": "RbOsIrP2", "space_group": "I-4m2", "property": "band gap", "method": {"name": "HSE06, without phonons or spin–orbit coupling, but for the values that name the coupling", "program": "dft", "known_error": "In our tests HSE06 closed several narrow gaps, of up to 0.3 eV, and an optical one of 0.75 eV. A zero can also be false where the real crystal has a lower symmetry."}, "values": {"band_gap_eV": 0.0, "band_gap_with_spin_orbit_eV": 0.0}, "structure": {"cell": {"a": 3.973, "c": 13.63}, "sites": [["Rb", "2a", 0, 0, 0], ["Os", "2c", 0, 0.5, 0.25], ["Ir", "2d", 0, 0.5, 0.75], ["P", "4e", 0, 0, 0.3398]], "relaxed_in": "r²SCAN", "starting_structure": "a calculated one from the Open Quantum Materials Database"}, "ground_state": {"method": "r²SCAN", "program": "dft", "energy_above_hull_meV_per_atom": 0, "band_gap_eV": 0.0, "band_gap_with_spin_orbit_eV": 0.0, "magnetic_order": "none"}, "notes_on_the_results": {"notes": ["When HSE06 is made self-consistent with spin–orbit coupling, there is still no gap."]}, "run_times": {"this_property": ["HSE06 single point with band energies (5 atoms, 147 k-points, bands at 3 k-points): 15 s on 16 vCPUs (Intel Xeon).", "r²SCAN+SOC single point with band energies (5 atoms, 243 k-points, with a search for the band edges over many further k-points): 11 s on 16 vCPUs (Intel Xeon).", "HSE06+SOC single point with band energies (5 atoms, 147 k-points, bands at 3 k-points): 3.8 min on 16 vCPUs (Intel Xeon).", "Together these used 67 vCPU-minutes."]}}